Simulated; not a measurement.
{"property": "capture of carriers at a defect's level", "host": "α-Al₂O₃", "formula": "Al2O3", "space_group": "R-3c", "defect": "Ge on a site of Al", "symbol": "Ge_Al", "level": "(-1/-2)", "series": ["Capture at the levels of Ge_Al in α-Al₂O₃", "Capture at the (-1/-2) level of Ge_Al in α-Al₂O₃, alone and with a neighbouring defect", "Capture at the (-1/-2) level of defects on a site of Al in α-Al₂O₃", "Capture at the (-1/-2) level of Ge on a cation's site, in several hosts"], "method": "Every value is calculated by DFT, and not measured, in our plane-wave PAW DFT code. Each is under its method's name: the screened hybrid HSE06; DD-r²SCAN, which is r²SCAN with a share of 1/ε∞ = 0.322 of unscreened exact exchange; the middle-range hybrid HISS; or plain r²SCAN, whose gap is too narrow. The cell has 190 sites, on r²SCAN's lattice, with one mean-value k-point and smooth cutoffs centred on 510 eV (HSE06 and HISS) and 540 eV (DD-r²SCAN and r²SCAN). Each charge's start came from a search of many sites, shapes and spins in r²SCAN and HSE06, on an earlier build. HSE06 relaxed those starts. To find two states that a downhill path joins, one charge's structure is then given the other charge and relaxed. Each method relaxed both states at those spins, and followed each along the line through the minima, with closed shells kept unpolarised. Lower electronic states were searched for at both minima's structures, and not at the other points. The points take a looser SCF tolerance than the default, which moved a test's energy by under 0.2 meV. Where the carrier leaves its orbital on the defect, the difference of the two curves is extended as a straight line. Levels have Kumagai and Oba's correction (Phys. Rev. B 89, 195205), and count from that method's own band edges. The ions beyond the cell are added, as a second vibration that a point charge displaces, to the relaxation energies, Huang–Rhys factors, light, barriers and cross-sections. Cross-sections follow Alkauskas, Yan and Van de Walle (Phys. Rev. B 90, 075202), on each method's anharmonic curves. All take HSE06's electron–phonon coupling with the bands within 26 meV of the edge, uncorrected for the cell's charge, and a point charge's Sommerfeld factor at HSE06's harmonic mean mass. That analysis is by our own code. There is no spin–orbit coupling, dispersion term, vibrational entropy or narrowing of the gap by vibrations.", "lab_check": {"result": "This kind missed most of the marks that were set before it was compared with measurements. Only its levels passed. The figures are HSE06's, mostly for Si, Ge and GaN, and no gate oxide or silicon nitride was checked.", "levels": "Passed in HSE06 and DD-r²SCAN, and missed in the other two. 55 of 57 were found, and missed by 0.13 eV on average (10% of the gap), and by up to 0.67. DD-r²SCAN's missed by 0.13, HISS's by 0.18 and r²SCAN's by 0.28. Differences within a host missed by 0.14 eV, which is 90% of their mean size, though those over 0.2 eV had the right sign in 93% of pairs. The only three in oxides (Ga₂O₃ and ZnO) were all about 0.4 eV too shallow (34 to 71% of their depth). HSE06's gaps of GaN and AlN are 8% too narrow, and the other hybrids' 5 to 16% too wide. Oxides' gaps may be further off.", "relaxation_energies": "Missed. 20 were too large by 0.17 eV on average (53% of the measured mean), as an offset and not a factor, and the other hybrids' were larger still. In GaN about 0.07 eV of that comes from how the measured ones are defined. Changes within a host were good to 28%, and those over 0.1 eV had the right sign in 96% of pairs. Ten phonon energies were 37% too low, largely as they leave out the ions beyond the cell.", "light": "Missed. All 16 energies were too low, by 0.45 eV on average (17%; DD-r²SCAN's missed by 12% and HISS's by 11%) and by up to 1.3 in ZnO, though changes over 0.2 eV within a host all had the right sign. Ten widths in GaN were within 11% on average, but their order was unreliable.", "cross_sections": "Missed badly. 30 of 44 got a value. The 16 that release under three times their relaxation energy were off by a median factor of 10, and by up to 10⁵. The other 14 were off by a median factor of about 6,000, and by up to 10¹⁰ or more, nearly all too low, as were all 7 at attractive centres.", "barriers": "Missed. The cross-sections' own had a value for only 11, which missed by 0.02 eV on average, or as much as their size. Of the 16 classical barriers on the curves, 8 were under 0.1 eV, and the rest were 0.12 to 2.3 eV. So a high barrier or a small cross-section here doesn't show that the real capture is slow."}, "known_error": "A random sample, of 69 levels of 25 defects, was repeated in HSE06 in a cell about twice as large, at one k-point. In gaps over 2 eV the levels moved by 0.3% of the gap on average, the relaxation energies by 1.5% of their mean and the barriers by 5% of theirs. In narrower gaps those were 1.3%, 7% and 27%, the last mostly in a few cases. Cross-sections typically moved under twofold, but at worst by over 10⁵ (in Ge). By the later, fuller set of those repeats, about one in nine distances between the minima, and one in seven Huang–Rhys factors, moved by 10% or more. Searching 26 crossings in all coordinates changed their barriers by about 20% of their mean, and lowered 5 by over 0.1 eV. In a small cell, VASP's HSE06 repeated 172 sums of the two relaxation energies to 0.3% of their mean in the wider gaps, and to 0.5% in the narrower. In one more it ended in another electronic state, and was 55% higher. A barrier that rests on an extended curve is rough. Searching 61 defects again, with three times the random moves, found a lower state at 7 of their 183 stable charges (4%).", "definitions": "Q is the mass-weighted distance along the straight line from the higher charge's minimum (x = 0) to the lower's (x = 1). A charge's relaxation energy is its energy at the other's structure above its own minimum. Its phonon energy is from the cell's curvature along Q about that minimum, and its Huang–Rhys factor counts the phonons in its relaxation. A barrier on the curves is the least classical energy at which the two states meet, with the carrier at its band's edge. Tunnelling or a crossing off the line can make a real activation energy far lower, and a repulsive centre's field adds to it. Marcus's is (released − λ)²/4λ, for the mean relaxation energy λ, where the two are within twofold. A capture is inverted if it releases more than the final charge's relaxation energy. Light's energies are vertical ones, between the level and that band's edge. They're given where they lie in the gap and both charges keep the carrier on the defect, and don't show that it glows. A width is at half height, for a Gaussian. It takes one vibration along the line for all those in the cell, and so is narrower than they would give wherever soft and stiff ones both take part. A cross-section is for direct capture by many phonons alone, into one final structure, and is the coefficient over √(3kT/m), with the density-of-states mass. It leaves out capture through excited or hydrogen-like states, other vibrations, Auger capture and light, so a real one can be far larger. The carrier is taken to be in its band, though many oxides trap holes by themselves. A host's atom between the sites, with an empty site beside it, has sometimes just swung aside by about 1 Å, with its bonds whole. A small v is a vacancy.", "notes_with_values_in_HSE06_unless_they_name_another_method": ["Some of these results are doubtful; see the notes after them."], "band_gap_eV": {"HSE06": 8.11, "DD-r²SCAN": 10.15, "HISS": 9.45, "r²SCAN": 7.15}, "level_above_valence_band_eV": {"HSE06": 7.78, "DD-r²SCAN": 8.74, "HISS": 8.42, "r²SCAN": 6.96}, "distance_between_the_minima_u½Å": {"HSE06": 4.42, "DD-r²SCAN": 4.49, "HISS": 4.4, "r²SCAN": 4.42}, "longest_move_of_an_atom_Å": {"HSE06": 0.48, "DD-r²SCAN": 0.48, "HISS": 0.47, "r²SCAN": 0.48}, "part_of_each_relaxation_energy_from_ions_beyond_the_cell_eV": 0.39, "states": [{"charge": -1, "net_spin_μB": 0, "structure_in_HSE06": "One Ge lies on a 6-fold site of Al, with 6 O at 2.08 to 2.29 Å.", "relaxation_energy_eV": {"HSE06": 1.78, "DD-r²SCAN": 1.84, "HISS": 1.84, "r²SCAN": 1.78}, "phonon_energy_meV": {"HSE06": 28, "DD-r²SCAN": 28, "HISS": 28, "r²SCAN": 28}, "Huang_Rhys_factor": {"HSE06": 54.0, "DD-r²SCAN": 56.0, "HISS": 55.0, "r²SCAN": 54.0}}, {"charge": -2, "net_spin_μB": 1, "structure_in_HSE06": "One Ge lies 0.75 Å from a 6-fold site of Al, with 3 O at 2.05 Å.", "relaxation_is_a_rough_one_from_an_extended_curve_in": "HSE06, HISS and r²SCAN", "relaxation_energy_eV": {"HSE06": 1.83, "DD-r²SCAN": 2.12, "HISS": 2.1, "r²SCAN": 1.83}, "phonon_energy_meV": {"HSE06": 25, "DD-r²SCAN": 26, "HISS": 26, "r²SCAN": 25}, "Huang_Rhys_factor": {"HSE06": 61.0, "DD-r²SCAN": 70.0, "HISS": 69.0, "r²SCAN": 61.0}}], "electron_capture": {"reaction": "Ge_Al(-1) + e⁻ → Ge_Al(-2)", "centre": "repulsive", "energy_released_eV": {"HSE06": 0.33, "DD-r²SCAN": 1.41, "HISS": 1.03, "r²SCAN": 0.2}, "barrier_rests_on_an_extended_curve_in": "r²SCAN", "barrier_on_the_curves_eV": {"DD-r²SCAN": 0.06}, "Marcus's_barrier_eV": {"HSE06": 0.3, "DD-r²SCAN": 0.04, "HISS": 0.11, "r²SCAN": 0.36}, "absorbed_light_that_frees_the_carrier_eV": {"HSE06": 2.12, "DD-r²SCAN": 3.25, "HISS": 2.86, "r²SCAN": 1.97}, "doubts_on_the_cross_section": "The coupling along the line is very weak, as it is where symmetry forbids it, so other vibrations, or a band just past the edge, may carry the capture.", "direct_multiphonon_cross_section_at_300_K_cm²": {"HSE06": "under 1e-24", "DD-r²SCAN": 2.4e-20, "HISS": 1.5e-21, "r²SCAN": "under 1e-24"}, "in_HSE06": {"coupling_eV_per_u½Å": 0.001, "coupling_taken_at": "Ge_Al(-2)", "Sommerfeld_factor_at_300_K": 0.011}}, "hole_capture": {"reaction": "Ge_Al(-2) + h⁺ → Ge_Al(-1)", "centre": "attractive", "energy_released_eV": {"HSE06": 7.78, "DD-r²SCAN": 8.74, "HISS": 8.42, "r²SCAN": 6.96}, "barrier_on_the_curves_eV": {"HSE06": "over 2.5", "DD-r²SCAN": "over 2.5", "HISS": "over 2.5", "r²SCAN": "over 2.5"}, "Marcus's_barrier_eV": {"HSE06": "over 2.5", "DD-r²SCAN": "over 2.5", "HISS": "over 2.5", "r²SCAN": "over 2.5"}, "emitted_light_eV": {"HSE06": 6.0, "DD-r²SCAN": 6.9, "HISS": 6.58, "r²SCAN": 5.18}, "its_width_at_0_K_eV": {"HSE06": 0.61, "DD-r²SCAN": 0.62, "HISS": 0.62, "r²SCAN": 0.61}, "doubts_on_the_cross_section": "In HSE06 the capture releases over three times its relaxation energy, where one vibration gives far too little, and other routes usually take over. The coupling along the line is very weak, as it is where symmetry forbids it, so other vibrations, or a band just past the edge, may carry the capture. An attractive centre often captures much faster through its hydrogen-like states.", "direct_multiphonon_cross_section_at_300_K_cm²": {"HSE06": "under 1e-24", "DD-r²SCAN": "under 1e-24", "HISS": "under 1e-24", "r²SCAN": "under 1e-24"}, "in_HSE06": {"coupling_eV_per_u½Å": 0.0009, "coupling_taken_at": "Ge_Al(-2)", "Sommerfeld_factor_at_300_K": 31.0}}, "agreement_between_methods": {"the_level_lies": {"in the gap's upper half": "HSE06, DD-r²SCAN, HISS and r²SCAN"}, "the_lower_barrier_on_the_curves_is": {"the electron's": "HSE06, DD-r²SCAN, HISS and r²SCAN"}, "the_electron's_capture_is": {"not inverted": "HSE06, DD-r²SCAN, HISS and r²SCAN"}, "the_hole's_capture_is": {"inverted": "HSE06, DD-r²SCAN, HISS and r²SCAN"}, "range_of_λ_among_the_hybrids_as_percent_of_its_mean": 9}, "atoms_in_HSE06": {"orbital_that_takes_the_carrier": "By Löwdin's projections at x = 0.5 and one k-point, which can make like atoms differ, it has 65% on Ge1 (mostly p), and 2% on the half of the atoms that is furthest from the defect.", "bonds_and_near_distances_that_change_most_Å_from_-1_to_-2": ["O4–Ge1 2.290 → 2.730", "O5–Ge1 2.290 → 2.730", "O6–Ge1 2.290 → 2.730", "Al2–O7 2.028 → 2.116", "Al3–O8 1.977 → 2.065", "Al3–O9 1.977 → 2.065"], "columns": "atom | place at x = 0, in Å from the defect's middle | move to x = 1, in Å | moments at x = 0 and 1, in μB | Bader charges likewise", "nearest_atoms": ["Ge1 | 0.00 0.00 0.00 | 0.00 0.00 0.48 | 0.00 0.51 | 1.42 0.80", "O1 | -0.88 1.78 0.60 | -0.04 0.05 -0.02 | 0.00 0.02 | -1.67 -1.67", "O2 | 1.98 -0.12 0.60 | 0.06 0.01 -0.02 | 0.00 0.02 | -1.67 -1.67", "O3 | -1.10 -1.66 0.60 | -0.02 -0.05 -0.02 | 0.00 0.02 | -1.67 -1.68", "O4 | -1.54 -0.04 -1.69 | -0.04 0.01 -0.06 | 0.00 0.03 | -1.67 -1.71", "O5 | 0.74 1.36 -1.69 | 0.03 0.03 -0.06 | 0.00 0.03 | -1.67 -1.71", "O6 | 0.81 -1.31 -1.69 | 0.01 -0.04 -0.06 | 0.00 0.03 | -1.67 -1.71", "Al1 | 0.00 0.00 -2.85 | 0.00 0.00 0.11 | 0.00 0.01 | 2.59 2.59", "Al2 | -0.01 2.76 -0.77 | 0.01 -0.07 -0.03 | 0.00 0.01 | 2.59 2.59", "Al3 | 0.00 0.00 3.55 | 0.00 0.00 -0.14 | 0.00 0.07 | 2.59 2.57", "O7 | -0.72 4.12 0.56 | 0.00 0.02 0.01 | 0.00 0.00 | -1.72 -1.72", "O8 | -0.73 -1.26 4.89 | -0.01 0.00 -0.02 | 0.00 0.00 | -1.73 -1.73", "O9 | 1.46 0.00 4.89 | 0.00 -0.01 -0.02 | 0.00 0.00 | -1.73 -1.73"]}, "curves_in_HSE06": {"columns": "x | Q in u½Å | the cell's energy in eV above its own minimum, of Ge_Al(-1) | of Ge_Al(-2). Brackets mark a point that the curve leaves out, as one charge's electrons are changing their state there or before it, and a dash one that wasn't obtained.", "points": ["-1.06 | -4.67 | 2.634 | (3.754)", "-0.81 | -3.57 | 1.428 | (2.563)", "-0.55 | -2.44 | 0.624 | (1.774)", "-0.29 | -1.30 | 0.165 | (1.327)", "0.00 | 0.00 | 0.000 | (1.149)", "0.25 | 1.10 | 0.106 | 0.834", "0.50 | 2.21 | 0.396 | 0.374", "0.75 | 3.31 | 0.834 | 0.092", "1.00 | 4.42 | 1.390 | 0.000", "1.31 | 5.78 | 2.210 | 0.140", "1.63 | 7.22 | 3.277 | 0.625", "1.93 | 8.51 | 4.520 | 1.448", "2.19 | 9.70 | 6.060 | 2.666"]}, "host_crystal": {"primitive_cell_Å": ["-4.7596 0.0000 0.0000", "2.3798 -4.1219 0.0000", "-2.3798 1.3740 4.3321"], "supercell_matrix": [[-2, -3, -1], [0, 2, -1], [3, 0, -1]], "nearest_image_Å": 12.7, "means_over_directions_in_r²SCAN": {"optical_permittivity": 3.1, "static_permittivity": 10.1, "mean_longitudinal_optical_phonon_meV": 108}, "masses_of_one_band_and_valley_in_HSE06": {"electron": {"density_of_states": 0.38, "harmonic_mean": 0.38}, "hole": {"density_of_states": 2.1, "harmonic_mean": 0.9}}}, "notes_on_the_results": {"notes_with_values_in_HSE06_unless_they_name_another_method": ["Ge_Al(-2) is never the lowest charge (a negative U), by at least 0.02 eV: -1 and -3 are equal at 7.77 eV from the valence band's edge."]}, "run_times": ["HSE06 relaxation and search for lower electronic states in our DFT code, 3 runs (190 atoms): 18 to 24 s each on one H100.", "HSE06 in our DFT code: both charges' relaxations, the points of both curves, and the searches for lower electronic states (190 atoms): 166 s on one H100.", "HSE06 relaxation of the perfect supercell, and band edges in the primitive cell, in our DFT code (190 atoms): 22 s on one H200.", "HSE06 electron–phonon couplings with the band edges in our DFT code (190 atoms): 77 s on one H100.", "DD-r²SCAN in our DFT code: both charges' relaxations, the points of both curves, and the searches for lower electronic states (190 atoms): 177 s on one H100.", "DD-r²SCAN relaxation of the perfect supercell, and band edges in the primitive cell, in our DFT code (190 atoms): 14 s on one H200.", "HISS in our DFT code: both charges' relaxations, the points of both curves, and the searches for lower electronic states (190 atoms): 172 s on one H100.", "HISS relaxation of the perfect supercell, and band edges in the primitive cell, in our DFT code (190 atoms): 28 s on one H200.", "r²SCAN in our DFT code: both charges' relaxations, the points of both curves, and the searches for lower electronic states (190 atoms): 657 s on 32 vCPUs (AMD EPYC 9755).", "r²SCAN relaxation of the perfect supercell, and band edges in the primitive cell, in our DFT code (190 atoms): 12 s on 32 vCPUs (AMD EPYC)."]}